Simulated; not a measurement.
{"formula": "TaOBr2Cl", "space_group": "C2/m", "property": "Bader charges", "method": {"name": "r²SCAN+rVV10, with Bader's analysis of the density", "program": "our DFT code", "known_error": "In our tests on over 100 crystals, our DFT code's and VASP's mean charges of an element differed by 0.01 e in the median, and by about 0.3 e at most, in perchlorates, where our DFT code's match a calculation with all the electrons."}, "notes": ["Sites are numbered by element in the order of the structure's list, and are given only where an element's atoms differ by 0.05 e or more.", "A Bader charge is not an oxidation state: in a salt it's usually smaller, and in an alloy it also counts how the atoms share the space.", "Our own script averages the atoms' charges, and gives any maximum of the density on a bond between two like atoms of a non-metal or metalloid to those atoms.", "The values leave out spin–orbit coupling.", "The remaining notes are on the crystal's structure and ground state.", "The gap of a halide in r²SCAN+rVV10 is typically 25 to 35% too narrow, by our tests.", "With spin–orbit coupling a gap in r²SCAN+rVV10 is usually too narrow, so it needn't be nearer the real one than the gap without."], "values": {"mean_charges_e": {"Ta": 2.66, "O": -1.18, "Br": -0.48, "Cl": -0.51}, "charges_of_unlike_sites_e": {"Br1": -0.54, "Br2": -0.43}, "mean_basin_volumes_Å3": {"Ta": 10.9, "O": 14.4, "Br": 33.9, "Cl": 30.2}}, "structure": {"cell": {"a": 13.228, "b": 3.804, "c": 11.538, "beta": 121.75}, "sites": [["Ta", "4i", 0.132, 0, 0.2016], ["O", "4i", 0.3808, 0, 0.8197], ["Br", "4i", 0.1081, 0, 0.9543], ["Br", "4i", 0.3469, 0, 0.31], ["Cl", "4i", 0.1157, 0, 0.3885]], "relaxed_in": "r²SCAN+rVV10", "starting_structure": "a calculated one from the Open Quantum Materials Database"}, "ground_state": {"method": "r²SCAN+rVV10", "program": "our DFT code", "energy_above_hull_meV_per_atom": 2, "magnetic_order": "none"}, "run_times": {"this_property": ["Our DFT code, r²SCAN+rVV10 single point with Bader charges (10 atoms, 160 k-points): 16 s on 16 vCPUs (Intel Xeon)."]}}